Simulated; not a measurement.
{"formula": "CuSH", "space_group": "P2_1", "property": "orbital make-up of the electronic states", "method": {"name": "r²SCAN+rVV10, with Löwdin's projections of the states", "program": "our DFT code", "known_error": "In our tests on 61 crystals, our DFT code and VASP agreed within 0.05 eV on a centre and 1 point on a share nine times in ten, but another choice of orbitals often changes a share by 10 to 60% of itself, and typically moves a centre by 0.1 eV, or by 0.3 for an early metal's d and 0.7 for a metal's p."}, "notes": ["Our DFT code projects the states on free atoms' orbitals, made orthogonal by Löwdin's method, and our own script averages over energy, so counts and shares are approximate.", "A shell's centre is the mean energy of the middle 80% of its filled states, over all its element's atoms, and its marks are the means around their 10% and 90% points. Its count includes its share of the bonds, so a formally empty shell has one too.", "Energies are from the valence-band top, and states are counted down to −12 eV, or −17 for S 3p. A shell may have gaps between its marks, so its centre is a mean and needn't be a level. Weight in a distant band can pull a mark far out, and the centre too.", "The shares of the highest filled and the lowest empty state are means over any states that are degenerate with them. Those within 0.3 eV can differ, since a flatter band nearby can outweigh that state.", "The remaining notes are on the crystal's structure and ground state.", "r²SCAN+rVV10 puts Cu's and Ag's filled d levels too high, so such a compound's gap is typically 0.6 to 1.1 eV too narrow, and can close."], "caution": "Some of these results are doubtful; see the notes after them.", "values": {"filled_shells": {"Cu 3d": {"electrons_per_atom": 9.8, "centre_eV": -2.18, "lower_mark_eV": -4.0, "upper_mark_eV": -1.1}, "H 1s": {"electrons_per_atom": 0.6, "centre_eV": -6.54, "lower_mark_eV": -7.5, "upper_mark_eV": -2.0}, "S 3p": {"electrons_per_atom": 4.8, "centre_eV": -4.65, "lower_mark_eV": -7.3, "upper_mark_eV": -1.1}}, "shares_within_0.3_eV_of_the_valence_band_top_percent": {"Cu 3d": 53, "S 3p": 42, "the rest": 5}, "shares_within_0.3_eV_of_the_conduction_band_bottom_percent": {"H 1s": 21, "S 3p": 13, "Cu 3d": 6, "the rest": 59}, "shares_of_the_highest_filled_state_percent": {"Cu 3d": 48, "S 3p": 47, "the rest": 5}, "shares_of_the_lowest_empty_state_percent": {"H 1s": 26, "S 3p": 14, "Cu 3d": 6, "the rest": 54}}, "structure": {"cell": {"a": 4.009, "b": 4.12, "c": 5.14, "beta": 94.82}, "sites": [["Cu", "2a", 0.1889, 0, 0.0912], ["H", "2a", 0.2394, 0.843, 0.5504], ["S", "2a", 0.286, 0.6476, 0.7646]], "relaxed_in": "r²SCAN+rVV10", "starting_structure": "a calculated one from the Alexandria database"}, "ground_state": {"method": "r²SCAN+rVV10", "program": "our DFT code", "energy_above_hull_meV_per_atom": 34, "magnetic_order": "none"}, "notes_on_the_results": {"notes": ["The rest of the states lies in shells that aren't named, such as most elements' outer s, or in no orbital, as between the atoms. At the conduction-band bottom it is so large that the named shells are a poor description. Most metals' empty p shells aren't projected on, so their neighbours' counts and shares take in part of that weight.", "The remaining notes are on the crystal's structure and ground state.", "Another structure of this formula, one from our own calculations in space group P2_12_12_1, lies 29 meV per atom below the crystal."]}, "run_times": {"this_property": ["Our DFT code, r²SCAN+rVV10 single point with density of states (6 atoms, 210 k-points, 2,156-point k-mesh for the density of states): 20 s on 16 vCPUs (Intel Xeon)."]}}